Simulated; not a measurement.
{"formula": "C4H10I3NZr", "space_group": "P-1", "property": "band gap", "method": {"name": "HSE06, without phonons or spin–orbit coupling, but for the values that name the coupling", "program": "dft", "known_error": "In our tests on 150 semiconductors to which it gave 1 to 4 eV, HSE06 missed the measured gap by 0.3 eV on average, and was up to about 1 eV too narrow in ionic ones."}, "notes": ["The change that spin–orbit coupling makes to the gap is from HSE06 made self-consistent with it.", "In our tests on 16 gaps under 4 eV, HSE06 with the coupling was 0.2 eV narrower than measured on average, and it can be 1 eV narrower in an ionic crystal.", "Coordinates of k are in the reciprocal axes of the conventional cell."], "structure": {"cell": {"a": 7.07, "b": 7.464, "c": 11.616, "alpha": 88.6, "beta": 107.6, "gamma": 107.78}, "sites": [["N", "2i", 0.0712, 0.1563, 0.269], ["H", "2i", 0.0004, 0.3847, 0.1787], ["H", "2i", 0.0941, 0.6207, 0.6301], ["H", "2i", 0.0879, 0.597, 0.3583], ["H", "2i", 0.1739, 0.9455, 0.3601], ["H", "2i", 0.141, 0.1086, 0.4527], ["H", "2i", 0.1723, 0.4321, 0.4561], ["H", "2i", 0.2628, 0.4308, 0.2589], ["H", "2i", 0.4953, 0.1834, 0.3392], ["H", "2i", 0.463, 0.3548, 0.428], ["H", "2i", 0.5139, 0.1532, 0.4938], ["Zr", "2i", 0.1718, 0.9693, 0.8714], ["C", "2i", 0.0659, 0.4469, 0.3687], ["C", "2i", 0.1059, 0.3597, 0.2649], ["C", "2i", 0.1993, 0.0957, 0.3768], ["C", "2i", 0.4314, 0.2037, 0.4107], ["I", "2i", 0.04, 0.7723, 0.0757], ["I", "2i", 0.3472, 0.2307, 0.7259], ["I", "2i", 0.4581, 0.7567, 0.9107]], "relaxed_in": "r²SCAN+rVV10", "starting_structure": "a measured one from the Crystallography Open Database"}, "values": {"band_gap_eV": 2.91, "gap_type": "direct", "valence_top_at": "zone-boundary point k = (0.5, 0, −0.5)", "conduction_bottom_at": "zone-boundary point k = (0.5, 0, −0.5)", "least_direct_gap_eV": 2.91, "band_gap_with_spin_orbit_eV": 2.82, "least_direct_gap_with_spin_orbit_eV": 2.82}, "ground_state": {"method": "r²SCAN+rVV10", "program": "dft", "energy_above_hull_meV_per_atom": 94, "band_gap_eV": 2.21, "band_gap_with_spin_orbit_eV": 2.15, "magnetic_order": "none"}, "run_times": {"this_property": ["HSE06 single point with band energies (38 atoms, 18 k-points, bands at 6 k-points): 35 s on 32 vCPUs (AMD EPYC).", "HSE06 single point with band energies (38 atoms, 12 k-points, bands at 1 k-point): 47 s on 16 vCPUs (AMD EPYC).", "HSE06+SOC single point with band energies (38 atoms, 12 k-points, bands at 1 k-point): 3.1 min on 32 vCPUs (AMD EPYC).", "Together these used 2.2 vCPU-hours."]}}